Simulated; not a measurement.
{"formula": "Y3InAl3", "space_group": "C2/m", "property": "electric field gradients and quadrupole couplings", "method": {"name": "r²SCAN", "program": "dft", "known_error": "These runs use the DFT code's usual PAW data, as the ground state did."}, "notes": ["The gradients are for atoms at rest. Vzz is the tensor's principal value of largest size. A coupling is the size of eQVzz/h, for the isotope's tabulated quadrupole moment Q (Stone, IAEA, INDC(NDS)-0833, 2021). A site's number counts its element's sites in the structure's order.", "Spin–orbit coupling is left out, which can move the gradients at and beside In. In our tests it moved some heavy elements' by next to nothing, and Bi's in Bi₂Se₃ by over half.", "The gradients are those of the magnetic state, whose order, uneven filling of the orbitals or slight distortion can give a site a gradient or an asymmetry that the structure's symmetry forbids. Where it makes a site's atoms differ, the largest is given. An NQR line leaves out the hyperfine field of that order, which would split it."], "caution": "Some of these results are doubtful; see the notes after them.", "structure": {"cell": {"a": 11.134, "b": 4.495, "c": 14.522, "beta": 109.45}, "sites": [["Y", "4i", 0.0232, 0, 0.3757], ["Y", "4i", 0.106, 0, 0.9251], ["Y", "4i", 0.2355, 0, 0.2198], ["In", "4i", 0.2625, 0, 0.6107], ["Al", "4i", 0.3773, 0, 0.454], ["Al", "4i", 0.3941, 0, 0.9255], ["Al", "4i", 0.4777, 0, 0.7753]], "relaxed_in": "r²SCAN", "starting_structure": "a calculated one from the Alexandria database"}, "values": {"sites": {"Y1": {"Vzz_1e21_V_per_m2": 3.96, "asymmetry": 0.83}, "Y2": {"Vzz_1e21_V_per_m2": 1.71, "asymmetry": 0.54}, "Y3": {"Vzz_1e21_V_per_m2": -3.35, "asymmetry": 0.63}, "In": {"Vzz_1e21_V_per_m2": 6.98, "asymmetry": 0.46, "isotope": "115In", "quadrupole_coupling_size_MHz": 130, "highest_NQR_line_MHz": 21.3}, "Al1": {"Vzz_1e21_V_per_m2": 1.24, "asymmetry": 0.39, "Vzz_axis": "at 49° to its shortest bond (to Al)", "isotope": "27Al", "quadrupole_coupling_size_MHz": 4.41, "highest_NQR_line_MHz": 1.29}, "Al2": {"Vzz_1e21_V_per_m2": 0.79, "asymmetry": 0.83, "Vzz_axis": "at 54° to its shortest bond (to Al)", "isotope": "27Al", "quadrupole_coupling_size_MHz": 2.79, "highest_NQR_line_MHz": 0.758}, "Al3": {"Vzz_1e21_V_per_m2": 2.13, "asymmetry": 0.34, "Vzz_axis": "towards a neighbouring In", "isotope": "27Al", "quadrupole_coupling_size_MHz": 7.55, "highest_NQR_line_MHz": 2.22}}}, "ground_state": {"method": "r²SCAN", "program": "dft", "energy_above_hull_meV_per_atom": 79, "magnetic_order": "ferromagnetic", "kind_of_order_is_decided_in_this_method": false}, "notes_on_the_results": {"notes": ["By Löwdin's projections in the DFT code, Al1's p orbital along the axis of Vzz holds 0.73 electrons, and the two across it 0.80 each on average; Al2's p orbital along the axis of Vzz holds 0.77 electrons, and the two across it 0.91 each on average; Al3's p orbital along the axis of Vzz holds 0.71 electrons, and the two across it 0.89 each on average. These counts move charge from anions to cations, so they compare only between sites with like neighbours, and to about 0.03 electron. In our tests an imbalance of under 0.2 electron followed the gradient poorly.", "At Y1, Y2, Y3 and In, a coarser mesh of k-points may change the gradient by up to a quarter, or by 0.04 × 10²¹ V/m² where it is small.", "Where the asymmetry is near 1, Vzz's sign and axis say little.", "The remaining notes are on the crystal's structure and ground state.", "The magnetic order is undecided, since the lowest states are too close to rank with confidence. DFT often gives a metal weak moments that the real one lacks, so this one's may not be real."]}, "run_times": {"this_property": ["r²SCAN single point with electric field gradients (14 atoms, 576 k-points, spin-polarised): 1.7 min on 16 vCPUs (Intel Xeon).", "r²SCAN single point with electric field gradients on a coarser k-mesh as a check (14 atoms, 288 k-points, spin-polarised): 52 s on 16 vCPUs (Intel Xeon).", "r²SCAN single point, 2 runs (14 atoms, 384 k-points, spin-polarised): 87 s to 1.9 min each on 16 vCPUs (AMD EPYC).", "Together these used 95 vCPU-minutes."]}}